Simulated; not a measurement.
{"formula": "C4H2N3S2", "space_group": "P-1", "property": "spin–orbit splittings at the band edges", "method": {"name": "r²SCAN with spin–orbit coupling", "program": "dft", "known_error": "In our tests on 11 semiconductors with no atom heavier than tellurium, r²SCAN's split-off energies were typically 5% under the measured ones (in Carrier and Wei, arXiv:cond-mat/0403409), while its gaps are usually too narrow, and its spin splittings have had only one test against measurement (Sakano et al., arXiv:1205.3005)."}, "notes": ["The bands, and so the gap, were made self-consistent with spin–orbit coupling, with no atom moved.", "The crystal has an inversion, which with time reversal keeps every level twofold, so no band's spins are split.", "Coordinates of k are in the reciprocal axes of the conventional cell."], "caution": "The crystal's structure or ground state is in some doubt; see the notes after the results.", "values": {"r²SCAN_gap_without_the_coupling_eV": 0.61, "r²SCAN_gap_with_the_coupling_eV": 0.61, "valence_top_at": "zone-boundary point k = (0.5, 0.5, 0.5)", "conduction_bottom_at": "zone-boundary point k = (0.5, 0, 0)", "valence_spin_splitting_meV": 0, "valence_spin_splitting_coefficient_α_eV_Å": 0, "conduction_spin_splitting_meV": 0, "conduction_spin_splitting_coefficient_α_eV_Å": 0}, "structure": {"cell": {"a": 6.734, "b": 7.814, "c": 11.252, "alpha": 68.41, "beta": 75.68, "gamma": 76.62}, "sites": [["C", "2i", 0.1845, 0.2264, 0.2283], ["C", "2i", 0.2042, 0.143, 0.3607], ["C", "2i", 0.2248, 0.105, 0.7442], ["C", "2i", 0.2368, 0.0205, 0.8752], ["C", "2i", 0.2548, 0.9426, 0.205], ["C", "2i", 0.2734, 0.8604, 0.3352], ["C", "2i", 0.3003, 0.8237, 0.7159], ["C", "2i", 0.3135, 0.7377, 0.8493], ["H", "2i", 0.1886, 0.2552, 0.7028], ["H", "2i", 0.2109, 0.1033, 0.9385], ["H", "2i", 0.2768, 0.858, 0.1435], ["H", "2i", 0.3097, 0.7104, 0.3761], ["N", "2i", 0.1275, 0.4959, 0.3172], ["N", "2i", 0.2082, 0.1273, 0.1504], ["N", "2i", 0.2476, 0.9596, 0.4138], ["N", "2i", 0.2551, 0.007, 0.6639], ["N", "2i", 0.2804, 0.8352, 0.9292], ["N", "2i", 0.4039, 0.4726, 0.7525], ["S", "2i", 0.1346, 0.4676, 0.1788], ["S", "2i", 0.1726, 0.3043, 0.4393], ["S", "2i", 0.3563, 0.6655, 0.6318], ["S", "2i", 0.3848, 0.4972, 0.8936]], "relaxed_in": "r²SCAN+rVV10", "starting_structure": "a measured one from the Crystallography Open Database"}, "ground_state": {"method": "r²SCAN+rVV10", "program": "dft", "energy_above_hull_meV_per_atom": 373, "magnetic_order": "none"}, "notes_on_the_results": {"notes": ["Without the coupling, neither edge is a threefold level that lies clear of the other bands, so no split-off energy is given.", "The remaining notes are on the crystal's structure and ground state.", "Its volume ends 7% smaller than in the measured structure from which it began. The calculation leaves out thermal and zero-point expansion.", "In our tests on crystals of molecules, so narrow a gap in r²SCAN+rVV10 was typically 25 to 40% narrower than HSE06's, which may itself be too narrow."]}, "run_times": {"this_property": ["r²SCAN single point, 2 runs (44 atoms): 5 s (18 k-points) and 11 s (72 k-points) on 16 vCPUs (AMD EPYC).", "r²SCAN single point with band energies, 2 runs (44 atoms, 60 k-points): 10 s (bands at 29 k-points) and 48 s (bands at 154 k-points) on 16 vCPUs.", "r²SCAN+SOC single point with band energies (44 atoms, 36 k-points, with a search for the band edges over many further k-points): 30 s on 16 vCPUs (AMD EPYC).", "Together these used 28 vCPU-minutes."]}}